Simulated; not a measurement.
{"material": "amorphous SiO₂/largely crystalline HfO₂ with an oxide layer of 75% Ta and 25% Ce", "family": "dipole layers between amorphous silica and largely crystalline hafnia", "design": {"dopant": "Ce", "codopant": "Ta", "share": 75}, "added_cations_1e14_per_cm2": {"Ce": 1.81, "Ta": 5.44}, "method": "Learned potentials made this structure. NEP89 quenched the two films, and PET-MAD relaxed them, and then, with every mass set to 25 u, melted the middle of the stack at 5000 K, held it at 3200 K for 4.5 ps, cooled it to 1400 K in 9 ps and then to 100 K, and relaxed it. r²SCAN at 500 eV (PAW, Γ point, dipole correction) then relaxed it for up to 12 steps, towards 0.12 eV/Å. Atoms tagged 0 stayed where the potentials put them, and those tagged 2 moved as one body. The undoped stacks' and crystalline oxides' values were calculated beforehand in the DFT code, with the same PAW files. A threshold shift is the vacuum step of a blank, which is the same stack with a layer of HfO₂, less this stack's.", "check_against_measurements": "This method missed its check: for six elements, differences between mean shifts were 0.32 V off, where 0.25 was allowed and predicting no change gives 0.44. That supports a large change's direction, and not its size. The other quantities are unchecked. No measured shift was compared for Ce.", "limits": "There is no silicon channel, gate metal or fixed charge, and the layer was put at the interface by hand. The potentials have no explicit long-range electrostatics. PET-MAD's energies favour large dipoles more than r²SCAN's do, so it probably exaggerates differences between layers. The slab's free faces can set its gap. The melt's height is fixed by an assumed volume for each oxide, which the added thickness mostly repeats.", "note": "This is one small glass. Its step scatters from glass to glass by 0.6 to 1.2 V, depending on the layer, so only the mean of many is a prediction. A state's shares are as the DFT code divides it among the atoms, and another division would give other shares.", "zero_of_the_shifts": "The blank only adds HfO₂ to HfO₂, which should shift nothing, yet its vacuum step lies 0.26 ± 0.05 V from that of the stack with no layer, for an unknown cause. So the zero of these shifts is unsure by about that much, and those from the blank were mostly more negative than the measured ones.", "threshold_shift_of_all_cells_V": {"mean": -0.377, "standard_error": 0.063, "cells": 125, "mean_from_the_stack_with_no_layer": -0.113}, "r2SCAN": {"vacuum_step_hafnia_less_silica_eV": -0.936, "slab_gap_eV": 1.159, "highest_filled_state_shares": {"O": 0.95, "Si": 0.0, "Hf": 0.04, "Ta": 0.0, "Ce": 0.0}, "lowest_empty_state_shares": {"O": 0.04, "Si": 0.0, "Hf": 0.0, "Ta": 0.0, "Ce": 0.95}, "threshold_shift_V": -0.681, "largest_force_left_eV_per_angstrom": 0.047, "dopants": {"Ce": {"effective_coordination_number": 4.68, "oxygen_bond_angstrom": 2.226, "share_of_its_oxygens_on_Si": 0.42, "share_of_its_oxygens_on_Hf": 0.5}, "Ta": {"effective_coordination_number": 5.67, "oxygen_bond_angstrom": 1.978, "share_of_its_oxygens_on_Si": 0.31, "share_of_its_oxygens_on_Hf": 0.52}}, "Si_O_Si_bridges": 41, "oxygens_on_one_Si": 14, "O_O_bonds": 0}, "structure_from_the_learned_potentials": {"cell_angstrom": [10.5, 10.5, 30.0], "elements": "O O O O Si O Si O O O O O Si O O Si Si Si O Si Si O O O Si O Si O O Si O O O Si O O O O O Si Si O O Si O O O O O Si Si O O O O O O Si Si O Si O O O Si Si O O Si O O Si O O Hf Hf O O O O O O O O O Hf Hf O Hf O Hf Hf Hf Hf O O Hf O Hf O O O O O O O O Hf Hf O Hf Hf Hf O O O Hf O O O O O O Hf O Hf O O O O O O Hf Hf O O O Hf O O O O Hf Hf O O Ta O O O O O Ta O O Ta Ce O O O O O O Ta O Ce O O Ta Ta O", "tags": "101100001101111010111001000011101101111100010001011101000000111001010010112112121122211212111222212212111212222211222221211211111212212111122212111111111111111111111111111", "positions_angstrom": [[2.637, 7.537, 10.616], [8.443, 6.073, 7.995], [8.199, 5.152, 12.741], [3.987, 9.798, 10.806], [9.724, 2.888, 8.477], [2.887, 0.908, 8.181], [4.263, 3.494, 7.149], [10.034, 6.24, 5.985], [0.724, 9.381, 10.246], [2.719, 2.191, 10.667], [4.219, 4.968, 6.482], [9.253, 6.497, 10.667], [3.62, 1.795, 9.381], [4.86, 6.269, 10.851], [1.314, 9.012, 15.115], [7.697, 0.242, 6.006], [2.116, 3.616, 11.206], [8.454, 5.959, 6.362], [5.904, 0.429, 12.326], [5.274, 6.87, 12.347], [2.396, 3.024, 14.185], [3.634, 6.554, 8.344], [2.22, 6.694, 6.18], [10.453, 0.778, 11.956], [1.938, 1.7, 7.095], [7.77, 4.581, 5.772], [6.352, 8.117, 6.266], [4.83, 7.526, 6.122], [7.685, 4.51, 10.234], [5.443, 0.044, 10.796], [8.664, 2.693, 12.045], [3.028, 2.708, 6.393], [8.905, 8.811, 9.149], [8.841, 5.441, 9.479], [8.655, 2.882, 7.289], [9.399, 1.86, 9.702], [0.885, 2.437, 14.59], [5.064, 5.842, 13.557], [10.432, 3.652, 18.861], [9.934, 2.134, 11.214], [7.491, 9.409, 8.649], [9.236, 10.458, 5.563], [0.541, 7.594, 8.08], [0.345, 9.695, 11.785], [6.641, 9.567, 5.534], [3.904, 3.24, 8.741], [10.012, 4.357, 9.111], [6.657, 9.778, 10.017], [6.643, 8.289, 7.849], [3.451, 6.276, 9.981], [7.636, 3.948, 11.78], [4.235, 8.106, 12.662], [7.672, 0.173, 7.64], [9.496, 8.874, 12.21], [0.144, 10.117, 7.848], [0.609, 8.67, 5.679], [5.844, 3.1, 6.978], [0.024, 8.908, 8.928], [0.727, 7.261, 6.48], [7.322, 1.73, 5.454], [2.248, 7.945, 15.978], [0.525, 3.31, 11.223], [2.579, 4.928, 10.349], [1.306, 0.767, 5.923], [0.179, 10.134, 6.217], [3.119, 8.707, 11.644], [0.671, 2.4, 7.896], [2.538, 3.39, 18.843], [3.73, 6.478, 6.746], [7.495, 7.1, 5.72], [5.082, 1.295, 9.839], [7.357, 3.101, 6.361], [6.047, 6.477, 16.073], [2.934, 8.658, 17.226], [7.446, 7.093, 24.118], [1.152, 3.576, 20.465], [10.328, 8.886, 20.897], [8.594, 1.843, 24.546], [4.026, 5.186, 17.288], [8.92, 3.595, 22.733], [7.866, 0.104, 18.799], [2.28, 8.687, 20.181], [3.344, 5.34, 24.543], [0.946, 3.59, 22.54], [0.907, 8.843, 24.498], [1.182, 0.026, 20.399], [5.665, 2.344, 13.808], [8.595, 8.841, 24.546], [6.53, 3.617, 20.421], [6.195, 3.595, 22.533], [3.888, 9.114, 18.885], [6.494, 0.087, 20.356], [1.159, 6.969, 20.372], [7.446, 3.593, 24.119], [3.35, 8.847, 24.542], [6.154, 8.845, 24.487], [4.786, 8.845, 23.012], [2.705, 4.219, 15.276], [10.038, 8.844, 23.024], [3.349, 1.844, 24.542], [10.118, 7.12, 19.08], [3.666, 3.593, 22.725], [3.276, 6.951, 15.254], [5.07, 5.286, 20.832], [5.064, 8.957, 20.801], [3.67, 7.094, 22.733], [7.576, 1.828, 20.607], [4.785, 1.845, 23.012], [7.449, 0.092, 24.119], [0.905, 1.845, 24.5], [10.037, 1.844, 23.025], [2.199, 3.592, 24.123], [9.042, 1.816, 18.997], [1.952, 6.021, 18.604], [8.918, 7.096, 22.727], [6.149, 5.344, 24.49], [2.199, 7.093, 24.123], [6.196, 7.092, 22.531], [0.948, 7.096, 22.539], [7.868, 3.576, 18.845], [3.669, 0.096, 22.726], [4.951, 3.505, 19.092], [5.024, 0.464, 18.932], [2.204, 0.093, 24.124], [7.589, 8.761, 20.527], [6.267, 7.135, 20.312], [8.229, 7.798, 14.414], [2.405, 1.862, 20.879], [9.619, 5.226, 17.056], [0.902, 5.348, 24.491], [9.504, 10.085, 14.795], [8.592, 5.346, 24.542], [4.783, 5.343, 23.014], [9.551, 1.555, 15.086], [6.153, 1.846, 24.486], [5.776, 8.712, 18.018], [10.296, 5.27, 20.847], [8.973, 5.328, 19.065], [10.33, 1.84, 20.768], [8.922, 0.093, 22.733], [0.948, 0.092, 22.543], [6.197, 0.093, 22.533], [9.092, 8.899, 19.148], [10.033, 5.347, 23.018], [5.044, 1.848, 20.956], [6.828, 7.505, 12.296], [8.797, 6.941, 12.554], [3.68, 2.01, 14.063], [7.533, 5.443, 20.572], [10.293, 6.875, 13.756], [7.531, 6.959, 18.549], [2.453, 3.831, 12.759], [6.888, 7.956, 16.791], [5.483, 3.763, 15.134], [7.545, 1.518, 14.413], [3.746, 1.89, 19.5], [7.358, 9.748, 13.728], [6.441, 9.357, 15.508], [8.897, 8.404, 16.882], [6.197, 3.424, 12.264], [0.863, 7.04, 16.318], [2.439, 5.242, 20.778], [1.811, 9.327, 12.416], [4.509, 5.406, 15.423], [10.36, 0.007, 18.906], [1.044, 4.766, 17.012], [2.624, 0.384, 18.917], [4.426, 7.009, 19.244], [3.742, 5.209, 19.21], [10.069, 8.162, 15.264], [9.396, 1.848, 16.927]]}, "structure_after_r2SCAN": {"cell_angstrom": [10.5, 10.5, 30.0], "elements": "O O O O Si O Si O O O O O Si O O Si Si Si O Si Si O O O Si O Si O O Si O O O Si O O O O O Si Si O O Si O O O O O Si Si O O O O O O Si Si O Si O O O Si Si O O Si O O Si O O Hf Hf O O O O O O O O O Hf Hf O Hf O Hf Hf Hf Hf O O Hf O Hf O O O O O O O O Hf Hf O Hf Hf Hf O O O Hf O O O O O O Hf O Hf O O O O O O Hf Hf O O O Hf O O O O Hf Hf O O Ta O O O O O Ta O O Ta Ce O O O O O O Ta O Ce O O Ta Ta O", "tags": "101100001101111010111001000011101101111100010001011101000000111001010010112112121122211212111222212212111212222211222221211211111212212111122212111111111111111111111111111", "positions_angstrom": [[2.636, 7.482, 10.629], [8.443, 6.073, 7.995], [8.181, 5.076, 12.686], [3.996, 9.74, 10.757], [9.724, 2.888, 8.477], [2.887, 0.908, 8.181], [4.263, 3.494, 7.149], [10.034, 6.24, 5.985], [0.754, 9.394, 10.223], [2.722, 2.139, 10.63], [4.219, 4.968, 6.482], [9.287, 6.462, 10.614], [3.638, 1.78, 9.357], [4.923, 6.286, 10.728], [1.574, 8.829, 14.921], [7.697, 0.242, 6.006], [2.164, 3.582, 11.161], [8.454, 5.959, 6.362], [5.928, 0.334, 12.274], [5.359, 6.83, 12.23], [2.576, 2.81, 14.025], [3.634, 6.554, 8.344], [2.22, 6.694, 6.18], [10.443, 0.739, 11.963], [1.938, 1.7, 7.095], [7.77, 4.581, 5.772], [6.352, 8.117, 6.266], [4.83, 7.526, 6.122], [7.677, 4.48, 10.174], [5.436, -0.004, 10.752], [8.715, 2.681, 12.011], [3.028, 2.708, 6.393], [8.908, 8.814, 9.153], [8.833, 5.421, 9.445], [8.655, 2.882, 7.289], [9.423, 1.84, 9.69], [1.065, 2.261, 14.401], [5.21, 5.676, 13.319], [10.75, 3.419, 18.534], [9.979, 2.109, 11.191], [7.491, 9.409, 8.649], [9.236, 10.458, 5.563], [0.541, 7.594, 8.08], [0.382, 9.661, 11.767], [6.641, 9.567, 5.534], [3.904, 3.24, 8.741], [10.012, 4.357, 9.111], [6.67, 9.745, 10.015], [6.643, 8.289, 7.849], [3.466, 6.254, 9.956], [7.639, 3.882, 11.701], [4.308, 8.044, 12.607], [7.672, 0.173, 7.64], [9.546, 8.802, 12.162], [0.144, 10.117, 7.848], [0.609, 8.67, 5.679], [5.844, 3.1, 6.978], [0.024, 8.908, 8.928], [0.727, 7.261, 6.48], [7.322, 1.73, 5.454], [2.475, 7.72, 15.748], [0.57, 3.284, 11.217], [2.607, 4.901, 10.318], [1.306, 0.767, 5.923], [0.179, 10.134, 6.217], [3.156, 8.654, 11.627], [0.671, 2.4, 7.896], [2.872, 3.148, 18.545], [3.73, 6.478, 6.746], [7.495, 7.1, 5.72], [5.093, 1.259, 9.809], [7.357, 3.101, 6.361], [6.246, 6.299, 15.745], [3.285, 8.391, 16.934], [7.796, 6.82, 23.792], [1.478, 3.324, 20.144], [10.682, 8.626, 20.568], [8.944, 1.57, 24.219], [4.341, 5.003, 17.039], [9.27, 3.322, 22.406], [8.208, -0.146, 18.512], [2.61, 8.421, 19.862], [3.694, 5.067, 24.217], [1.296, 3.318, 22.214], [1.257, 8.57, 24.172], [1.534, -0.234, 20.081], [5.796, 2.12, 13.625], [8.945, 8.568, 24.22], [6.853, 3.347, 20.108], [6.544, 3.322, 22.207], [4.225, 8.856, 18.593], [6.824, -0.186, 20.038], [1.46, 6.716, 20.059], [7.796, 3.32, 23.793], [3.7, 8.574, 24.216], [6.503, 8.572, 24.161], [5.136, 8.572, 22.686], [2.95, 3.931, 15.159], [10.387, 8.571, 22.697], [3.699, 1.571, 24.216], [10.396, 6.847, 18.777], [4.015, 3.32, 22.399], [3.373, 6.635, 14.989], [5.404, 5.001, 20.52], [5.401, 8.704, 20.482], [4.02, 6.821, 22.406], [7.91, 1.564, 20.308], [5.135, 1.572, 22.686], [7.799, -0.181, 23.793], [1.255, 1.572, 24.174], [10.387, 1.571, 22.698], [2.549, 3.319, 23.796], [9.358, 1.566, 18.731], [2.256, 5.778, 18.323], [9.268, 6.824, 22.401], [6.499, 5.071, 24.164], [2.549, 6.82, 23.797], [6.546, 6.819, 22.205], [1.298, 6.823, 22.213], [8.182, 3.305, 18.545], [4.019, -0.177, 22.4], [5.28, 3.25, 18.769], [5.364, 0.207, 18.611], [2.554, -0.18, 23.798], [7.919, 8.467, 20.183], [6.596, 6.865, 19.993], [8.398, 7.608, 14.366], [2.748, 1.601, 20.562], [9.87, 4.955, 16.708], [1.251, 5.075, 24.165], [9.739, 9.916, 14.605], [8.941, 5.073, 24.216], [5.133, 5.07, 22.688], [9.733, 1.379, 14.827], [6.503, 1.573, 24.16], [6.127, 8.448, 17.76], [10.629, 4.998, 20.523], [9.263, 5.061, 18.759], [10.678, 1.588, 20.445], [9.272, -0.18, 22.407], [1.298, -0.181, 22.217], [6.547, -0.18, 22.207], [9.445, 8.676, 18.853], [10.383, 5.074, 22.692], [5.384, 1.585, 20.622], [6.905, 7.484, 12.238], [8.884, 6.808, 12.495], [3.82, 1.774, 13.852], [7.859, 5.181, 20.267], [10.464, 6.731, 13.553], [7.783, 6.592, 18.169], [2.592, 3.753, 12.688], [7.199, 7.676, 16.513], [5.688, 3.554, 14.932], [7.696, 1.285, 14.202], [4.076, 1.632, 19.184], [7.497, 9.598, 13.556], [6.659, 9.199, 15.316], [9.187, 8.229, 16.697], [6.217, 3.274, 12.104], [1.063, 6.892, 16.142], [2.768, 4.988, 20.487], [1.857, 9.314, 12.377], [4.724, 5.189, 15.188], [10.712, -0.234, 18.589], [1.322, 4.588, 16.73], [2.959, 0.12, 18.603], [4.744, 6.754, 18.976], [4.072, 4.945, 18.951], [10.309, 8.017, 15.084], [9.623, 1.624, 16.653]]}, "run_times": ["melt and quench of 2 cells with the learned potential PET-MAD, 64 runs (171 atoms): 2,213 to 5,624 s each on 4 vCPUs (AMD EPYC, Intel Xeon).", "r²SCAN relaxation, 128 runs (171 atoms): 453 to 12,162 s each on 16 vCPUs (AMD EPYC, Intel Xeon).", "HSE06 single point, 4 runs (171 atoms): 829 to 1,451 s each on 16 vCPUs (Intel Xeon)."]}